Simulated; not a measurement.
{"title": "HF breaking the Si–Si back bond of (*Si)₂SiF₂, on Si(111), with one H on each top Si atom (after 1 HF)", "sort": "cleavage of a back bond", "process": "chemical etching, by neutral molecules or atoms in a vacuum, with no ions, light or solvent", "equation": "(*Si)₂SiF₂ + HF(g) → (*Si)SiF₃ + *SiH", "notation": "A star marks an atom that is bound to the rest of the solid, a dot a dangling bond, and (g) one molecule or atom in the gas.", "surface": "Si(111), with one H on each top Si atom. On the reacting Si atom, F took the place of H. The surface had already been through (*Si)₃SiF + HF(g) → (*Si)₂SiF₂ + *SiH. Each earlier step gave the lowest such product that a search found, whatever its barrier.", "molecules": ["HF, hydrogen fluoride"], "series": [{"series": "A molecule breaks one of a surface atom's bonds (the proton's relay: none; the surface: Si(111), with one H on each top Si atom; the site: 1; the bond: to *Si (a back bond); the atom's end groups: F₂; the atom's bonds to the solid: 2; the earlier steps: 1 × HF)", "what_changes": "the etchant", "here": "HF"}, {"series": "A molecule breaks one of a surface atom's bonds (the etchant: HF; the surface: Si(111), with one H on each top Si atom; the site: 1; the bond: to *Si (a back bond); the atom's end groups: F₂; the atom's bonds to the solid: 2; the earlier steps: 1 × HF)", "what_changes": "the proton's relay", "here": "none"}, {"series": "A molecule breaks one of a surface atom's bonds (the etchant: HF; the proton's relay: none; the atom's end groups: F₂; the atom's bonds to the solid: 2; the earlier steps: 1 × HF; the kind of bond: one to the solid)", "what_changes": "the surface and its site, and where an atom has unlike bonds the one that breaks", "here": "Si(111), with one H on each top Si atom; site 1; (*Si)₂SiF₂; bond to *Si (a back bond)"}, {"series": "A molecule breaks one of a surface atom's bonds (the etchant: HF; the proton's relay: none; the surface: Si(111), with one H on each top Si atom; the site: 1; the atom's end groups at first: F; the kind of bond: one to the solid; the earlier steps' gas: HF)", "what_changes": "the number of earlier steps on that atom", "here": "1, (*Si)₂SiF₂, bond to *Si (a back bond)"}, {"series": "A molecule breaks one of a surface atom's bonds (the etchant: HX; the proton's relay: none; the surface: Si(111), with one H on each top Si atom; the site: 1; the bond: to *Si (a back bond); the atom's end groups: X₂; the atom's bonds to the solid: 2; the earlier steps: 1 × HX)", "what_changes": "the halogen X", "here": "F"}], "method": {"slab": "The slab was cut from the bulk crystal, with 3 bilayers and an H-capped back. The lowest bilayer and its H are held. For this record DFT relaxed all but the 27 held atoms of the slab's 74 (Si₅₄H₁₈F₂), in a periodic cell of 11.53 by 11.53 Å at 120° (1.15 nm²) that is 25 Å high.", "dft": "Plane-wave PAW DFT, with a cutoff of 570 eV (around which the plane waves fade out), a 2×2 mesh of k-points shifted from Γ by 0.5 and 0.5 of a step, Gaussian smearing of 0.01 eV and a dipole correction. Each gas is one molecule in a box, at the same cutoff. Structures were converged on r²SCAN+rVV10's own forces, to 0.03 eV/Å unless a doubt says otherwise, by our optimiser, in which a learned potential only chooses the next point. Each energy is then a single point with a search for lower electronic states, magnetic ones included. The values in HSE06-D3(BJ), rev-vdW-DF2, RPBE and ωB97M-V are such single points on r²SCAN+rVV10's structures, and not those methods' own minima or saddles. RPBE has no dispersion term, so can put a state that dispersion binds, as it does a large adsorbed molecule, far too high.", "search": "Paths were searched with the potential PET-MAD (PET-MAD-S 1.6, learned from r²SCAN without spin), with D3(BJ) added. From 2 choices of reacting atoms it relaxed 96 poses with the bonds half made, tried to climb from 2 of them to saddles, and drove the bonds from 10 other starts, and found 12 paths, repeats included. 2 of the lowest paths were then tried in DFT. The record gives one that runs downhill from the gas if there is one, and otherwise the lowest, preferring those without side reactions. Each saddle has a negative curvature in DFT, and was followed down on both sides. A lower path, or another reaction altogether, may exist. Any barrier between the gas and the path's start wasn't searched for in DFT. Beside those counts, a second search from 22 new starts, with another learned potential, offered DFT one further path. The lowest product was also sought by a second search, from new starts.", "clusters": "A value “on a cluster” is the slab's in ωB97M-V, plus the named method's less ωB97M-V's on H17F3Si7, which is cut from each structure around the reacting atoms, with H on its 13 cut bonds. A gas is its own cluster. Those runs are the DFT code's, all-electron and scalar-relativistic, with the functionals in x2c-TZVPPall with added diffuse functions, and with no counterpoise correction. CCSD(T) is on restricted Hartree–Fock orbitals, with a frozen core and frozen natural orbitals, in x2c-TZVPPall, and MP2 adds the step to x2c-QZVPPall with diffuse functions, without extrapolating. Whatever the cluster leaves out, such as most of a molecule's binding by dispersion, stays the hybrid's. As a test of the cut, the change from r²SCAN+rVV10 to ωB97M-V in the barrier differs by 0.02 eV between cluster and slab, or 2% of that value.", "zero_point_terms": "They are harmonic, from the vibrations of 12 atoms at and around the reacting bonds, with all the others held.", "warnings": "The optimiser's points go through the program's interface for dynamics, which can warn of a trajectory's energy whenever the search jumps to an unrelated structure. A real change of electronic state at a given structure shows against its single point, and is then listed as a doubt."}, "known_errors": ["Where 17 saddles from the same search were set against experiments, mostly for small molecules on silicon and metals, r²SCAN+rVV10's energy from the gas was off by 0.38 eV on average (70% of their mean size), and too low in 16. Against seven measured activation energies of eliminations from silanes, halodisilanes and germanes in the gas, r²SCAN+rVV10 with zero-point terms was off by 0.18 eV on average (8%), and missed our mark on the changes between like reactions (0.28 eV off, or about 100% of their mean size). On those molecules ωB97M-V (7%) and CCSD(T) (5%) met our marks. The highest step of one atom's removal didn't predict the measured activation energies of eight whole etches of Si and SiO₂, and missed our mark. Three of those, all by halogens or their atoms, had a stage for which no path to a stable product was found, and the other five were off by 0.8 eV on average (about 80%).", "In a random 44 steps with a whole barrier, a harder search from another seed moved that by a mean 0.04 eV (3%), and lowered no highest saddle by over 0.05 eV, but in two it found only a barrier 0.3 or 0.5 eV (5 or 48%) higher. Of eight with a partial or stray path, it lowered one by 1.05 eV (75% of those barriers' mean). Of 11 with no barrier, it gave a saddle in one. ", "Energies are electronic ones, extrapolated to no smearing, with no zero-point, thermal or entropy terms and no spin–orbit coupling. They hold for this slab and coverage, and the slab's size wasn't varied for this case.", "A surface that earlier steps prepared may not be in its lowest form. "], "reacting_bonds": {"mechanism_searched": "The reacting Si atom gains F, and the Si atom from which it parts gains H.", "site_and_mechanism": "directly", "bonds_to_form": ["Si46–F75", "Si45–H76"], "bonds_to_break": ["F75–H76", "Si46–Si45"]}, "outcome": "One saddle was found on the path.", "values": [{"quantity": "barrier", "definition": "The energy of the saddle less that of the adsorbed complex. The path itself starts 0.18 eV above the latter, and no barrier between those two was calculated.", "eV": {"r²SCAN+rVV10": 1.18, "CCSD(T) on a cluster": 1.62, "HSE06-D3(BJ)": 1.41, "rev-vdW-DF2": 1.23, "RPBE": 1.46, "ωB97M-V": 1.49}, "agreement": "The slab's 4 methods with dispersion span 0.31 eV, or 26% of r²SCAN+rVV10's value.", "zero_point_term_to_add_eV": {"r²SCAN+rVV10": -0.12}}, {"quantity": "saddle's energy from the gas", "definition": "The energy of the saddle less that of the reactants apart. It's negative where the saddle lies below the gas's level.", "eV": {"r²SCAN+rVV10": 0.9, "CCSD(T) on a cluster": 1.38, "HSE06-D3(BJ)": 1.17, "rev-vdW-DF2": 0.98, "RPBE": 1.39, "ωB97M-V": 1.24}, "agreement": "The slab's 4 methods with dispersion agree on the sign, and span 0.34 eV, or 38% of r²SCAN+rVV10's value. RPBE, without dispersion, has the same sign as r²SCAN+rVV10.", "zero_point_term_to_add_eV": {"r²SCAN+rVV10": -0.06}}, {"quantity": "reverse barrier", "definition": "The energy of the saddle less that of the path's end.", "eV": {"r²SCAN+rVV10": 2.14, "CCSD(T) on a cluster": 2.65, "HSE06-D3(BJ)": 2.19, "rev-vdW-DF2": 2.05, "RPBE": 2.11, "ωB97M-V": 2.54}, "agreement": "The slab's 4 methods with dispersion span 0.49 eV, or 23% of r²SCAN+rVV10's value.", "zero_point_term_to_add_eV": {"r²SCAN+rVV10": -0.09}}, {"quantity": "adsorption energy", "definition": "The energy of the adsorbed complex less that of the reactants apart. It's negative where the gas binds, before it reacts. Only places near the reacting sites were searched.", "eV": {"r²SCAN+rVV10": -0.28, "CCSD(T) on a cluster": -0.24, "HSE06-D3(BJ)": -0.25, "rev-vdW-DF2": -0.25, "RPBE": -0.07, "ωB97M-V": -0.25}, "agreement": "The slab's 4 methods with dispersion agree on the sign, and span 0.03 eV, or 11% of r²SCAN+rVV10's value. RPBE, without dispersion, has the same sign as r²SCAN+rVV10.", "zero_point_term_to_add_eV": {"r²SCAN+rVV10": 0.06}}, {"quantity": "reaction energy", "definition": "The energy of the path's end less that of the reactants apart. It's negative where the step releases energy. The product is the minimum in which this path ends, and may not be the lowest.", "eV": {"r²SCAN+rVV10": -1.24, "CCSD(T) on a cluster": -1.27, "HSE06-D3(BJ)": -1.03, "rev-vdW-DF2": -1.07, "RPBE": -0.73, "ωB97M-V": -1.3}, "agreement": "The slab's 4 methods with dispersion agree on the sign, and span 0.27 eV, or 22% of r²SCAN+rVV10's value. RPBE, without dispersion, has the same sign as r²SCAN+rVV10.", "zero_point_term_to_add_eV": {"r²SCAN+rVV10": 0.04}}], "rate_constants": {"about": "log₁₀ of rates in s⁻¹ over one saddle at one site, by harmonic transition-state theory. Each takes its method's energies, and r²SCAN+rVV10's quantum vibrations of the atoms that the zero-point terms cover, with those under 50 cm⁻¹ raised to that. The spread is that of the methods with dispersion. It isn't the whole error, since tunnelling, other paths, anharmonic motion and the other atoms' entropy are left out. None is given where a barrier is too low for the theory, or from a molecule that the method binds by under 3kT. They haven't been checked against measurements, and aren't rates of growth or etching.", "tables": [{"of": "From the gas over the saddle. It's for a free site and an ideal gas at 1 Torr, and holds while adsorbed molecules mostly desorb again. None is given where they would mostly fill the site.", "rates": [{"celsius": 25, "log10_per_second": {"r²SCAN+rVV10": -11.4, "CCSD(T) on a cluster": -19.6, "HSE06-D3(BJ)": -15.9, "rev-vdW-DF2": -12.8, "RPBE": -19.6, "ωB97M-V": -17.1}, "spread_in_decades": 8.2}, {"celsius": 250, "log10_per_second": {"r²SCAN+rVV10": -5.5, "CCSD(T) on a cluster": -10.1, "HSE06-D3(BJ)": -8.0, "rev-vdW-DF2": -6.3, "RPBE": -10.1, "ωB97M-V": -8.7}, "spread_in_decades": 4.6}, {"celsius": 600, "log10_per_second": {"r²SCAN+rVV10": -2.2, "CCSD(T) on a cluster": -5.0, "HSE06-D3(BJ)": -3.7, "rev-vdW-DF2": -2.7, "RPBE": -5.0, "ωB97M-V": -4.1}, "spread_in_decades": 2.8}]}, {"of": "From the adsorbed complex over the saddle. The molecule can desorb instead, so this doesn't rank gases by how readily they react.", "rates": [{"celsius": 25, "log10_per_second": {"r²SCAN+rVV10": -6.4, "CCSD(T) on a cluster": -13.8, "HSE06-D3(BJ)": -10.3, "rev-vdW-DF2": -7.2, "RPBE": null, "ωB97M-V": -11.6}, "spread_in_decades": 7.4}, {"celsius": 250, "log10_per_second": {"r²SCAN+rVV10": 1.2, "CCSD(T) on a cluster": -3.0, "HSE06-D3(BJ)": -1.0, "rev-vdW-DF2": 0.7, "RPBE": null, "ωB97M-V": -1.7}, "spread_in_decades": 4.2}]}, {"of": "Backwards from the path's end over the saddle.", "rates": [{"celsius": 25, "log10_per_second": {"r²SCAN+rVV10": -22.4, "CCSD(T) on a cluster": -31.1, "HSE06-D3(BJ)": -23.3, "rev-vdW-DF2": -20.9, "RPBE": -22.0, "ωB97M-V": -29.2}, "spread_in_decades": 10.2}, {"celsius": 250, "log10_per_second": {"r²SCAN+rVV10": -7.4, "CCSD(T) on a cluster": -12.4, "HSE06-D3(BJ)": -8.0, "rev-vdW-DF2": -6.6, "RPBE": -7.2, "ωB97M-V": -11.3}, "spread_in_decades": 5.8}, {"celsius": 600, "log10_per_second": {"r²SCAN+rVV10": 0.6, "CCSD(T) on a cluster": -2.4, "HSE06-D3(BJ)": 0.3, "rev-vdW-DF2": 1.1, "RPBE": 0.7, "ωB97M-V": -1.7}, "spread_in_decades": 3.5}]}]}, "notes": ["A separate search over sites and conformers found no product of this equation alone that lies more than 0.05 eV below this path's."], "states": {"about": "All of these are r²SCAN+rVV10's, unless a key names another method. An atom's number is its place in the cell, and a bonded neighbour is any atom within about 1.3 times the sum of the covalent radii, which at a saddle can be a mere contact. Energies count from the surface before the step, with any arriving gas far away. An imaginary wavenumber is from DFT's curvature along a direction that the optimiser's model gave, so its size is a lower limit. Stiff vibrations are the harmonic ones above 1300 cm⁻¹, of the atoms around the reacting bonds alone. Bader's charges are left out where their basins were doubtful, and on a slab with covalent bonds between like atoms, where their signs can mislead. Löwdin's are on another scale, and are too positive by the electrons that their orbitals miss, as their mean shows. A slab's gap and edges are those of the whole thin slab at its k-points, surface states and underside included, so they aren't the material's own. Those points omit Γ, so they can overstate even the slab's gap, and serve only to compare states. Where a molecule has no bound empty level, its LUMO is a state of its box. The dipole is the whole cell's, and is positive where its positive end is on top.", "in_order": [{"state": "the surface before the step", "is": "a minimum", "lengths_Å": {"Si46–Si45": 2.36}, "stiff_vibrations_per_cm": [2154, 2172], "bonded_neighbours_Å": {"Si45": "Si48 2.34, Si54 2.35, Si46 2.36, Si30 2.38", "Si46": "F73 1.61, F72 1.62, Si45 2.36, Si43 2.36"}, "loewdin_charges_e": {"Si45": -0.06, "Si46": 1.19, "mean of all atoms": 0.04}, "gap_eV": {"r²SCAN+rVV10": 1.48, "HSE06-D3(BJ)": 1.9}, "band_edges_from_the_vacuum_eV": {"r²SCAN+rVV10": {"highest_filled": -5.38, "lowest_empty": -3.9}, "HSE06-D3(BJ)": {"highest_filled": -5.63, "lowest_empty": -3.73}}, "dipole_e_Å": -0.2}, {"state": "the arriving gas", "is": "a molecule of HF", "lengths_Å": {"F75–H76": 0.92}, "stiff_vibrations_per_cm": [4095], "bonded_neighbours_Å": {"F75": "H76 0.92", "H76": "F75 0.92"}, "loewdin_charges_e": {"F75": -0.46, "H76": 0.53, "mean of all atoms": 0.04}, "homo_lumo_gap_eV": {"r²SCAN+rVV10": 9.73, "HSE06-D3(BJ)": 10.74}}, {"state": "the adsorbed complex", "is": "a minimum off the path, the lowest that was found with the gas whole, which may lie at another site", "energy_eV": -0.28, "lengths_Å": {"F75–H76": 0.93, "H76–F72": 1.76, "F75–F72": 2.66}, "stiff_vibrations_per_cm": [2158, 2170, 3859], "bonded_neighbours_Å": {"F72": "Si46 1.65", "F75": "H76 0.93", "H76": "F75 0.93"}, "loewdin_charges_e": {"F72": -0.47, "F75": -0.47, "H76": 0.49, "mean of all atoms": 0.04}, "gap_eV": {"r²SCAN+rVV10": 1.48, "HSE06-D3(BJ)": 1.9}, "dipole_e_Å": -0.38}, {"state": "the path's start", "is": "a minimum", "energy_eV": -0.1, "lengths_Å": {"Si46–F75": 3.25, "Si45–H76": 3.41, "F75–H76": 0.93, "Si46–Si45": 2.37}}, {"state": "the saddle", "is": "a saddle", "energy_eV": 0.9, "lengths_Å": {"Si46–F75": 1.88, "Si45–H76": 1.84, "F75–H76": 1.13, "Si46–Si45": 2.69}, "angles_deg": {"H76–F75–Si46": 79, "Si45–Si46–F75": 76, "F75–H76–Si45": 156, "Si46–Si45–H76": 48}, "imaginary_wavenumber_per_cm": 761, "stiff_vibrations_per_cm": [1368, 2149, 2175], "bonded_neighbours_Å": {"Si45": "H76 1.84, Si54 2.33, Si30 2.37, Si48 2.38, Si46 2.69", "Si46": "F72 1.61, F73 1.62, F75 1.88, H74 1.87, Si43 2.38, Si45 2.69", "F75": "H76 1.13, Si46 1.88", "H76": "F75 1.13, Si45 1.84"}, "loewdin_charges_e": {"Si45": -0.12, "Si46": 1.38, "F75": -0.39, "H76": 0.31, "mean of all atoms": 0.04}, "gap_eV": {"r²SCAN+rVV10": 1.45, "HSE06-D3(BJ)": 1.87}, "dipole_e_Å": -0.27}, {"state": "the path's end", "is": "a minimum", "energy_eV": -1.24, "lengths_Å": {"Si46–F75": 1.59, "Si45–H76": 1.48, "F75–H76": 2.69, "Si46–Si45": 3.71}, "stiff_vibrations_per_cm": [2159, 2183, 2209], "bonded_neighbours_Å": {"Si45": "H76 1.48, Si48 2.33, Si54 2.33, Si30 2.34", "Si46": "F75 1.59, F73 1.59, F72 1.59, Si43 2.36", "F75": "Si46 1.59", "H76": "Si45 1.48"}, "loewdin_charges_e": {"Si45": 0.15, "Si46": 1.66, "F75": -0.47, "H76": -0.1, "mean of all atoms": 0.04}, "gap_eV": {"r²SCAN+rVV10": 1.5, "HSE06-D3(BJ)": 1.93}, "dipole_e_Å": -0.25}]}, "structures": {"about": "Positions in Å of the reacting groups and the atoms that hold them, with the vacuum along +z. The minima and saddles are r²SCAN+rVV10's. The slab is periodic in its plane, so two bonded atoms may be printed a cell apart.", "the path's start": "Si30 3.84 2.25 11.51; Si43 1.84 5.52 13.85; Si45 3.78 2.16 13.91; Si46 3.25 4.12 15.12; Si48 5.76 1.06 14.52; Si54 1.84 1.01 14.56; F72 2.22 3.61 16.25; F73 4.36 4.80 16.06; H74 4.54 4.83 13.72; F75 4.15 2.06 17.47; H76 4.88 1.61 17.09", "the saddle": "Si30 3.85 2.26 11.47; Si43 1.84 5.51 13.82; Si45 3.77 2.23 13.84; Si46 3.37 4.45 15.30; Si48 5.72 1.02 14.50; Si54 1.88 1.07 14.56; F72 2.42 3.69 16.35; F73 3.77 5.78 16.13; H74 4.59 4.93 13.98; F75 4.91 3.69 16.07; H76 4.73 2.99 15.21", "the path's end": "Si30 3.84 2.20 11.40; Si43 1.81 5.61 13.99; Si45 3.77 2.09 13.74; Si46 2.81 4.88 16.00; Si48 5.72 1.12 14.54; Si54 1.84 1.06 14.53; F72 2.45 3.40 16.43; F73 2.11 5.77 17.10; H74 4.48 5.00 13.89; F75 4.36 5.03 16.31; H76 3.68 3.50 14.21"}, "run_times": ["r²SCAN+rVV10 relaxation, with the learned potential PET-MAD choosing the steps, 9 runs (72 to 76 atoms): 26 to 76 s each on 16 vCPUs (AMD EPYC).", "r²SCAN+rVV10 single point, with a search for lower electronic states, 12 runs (72 to 76 atoms): 39 to 109 s each on 16 vCPUs (AMD EPYC, Intel Xeon).", "search for the lowest product with the learned potential PET-MAD and D3(BJ), 2 runs (74 to 76 atoms): 104 to 186 s each on 16 vCPUs (AMD EPYC, Intel Xeon).", "r²SCAN+rVV10 relaxation of a molecule in the DFT code, with the learned potential PET-MAD choosing the steps (2 atoms): 11 s on 8 vCPUs (AMD EPYC).", "r²SCAN+rVV10 single point of a molecule in the DFT code, with a search for lower electronic states (2 atoms): 17 s on 8 vCPUs (AMD EPYC).", "relaxations with the learned potential PET-MAD and D3(BJ) (74 atoms): 138 s on 8 vCPUs (AMD EPYC).", "search for the step's paths with the learned potential PET-MAD and D3(BJ) (76 atoms): 760 s on 16 vCPUs (AMD EPYC).", "starts for a second search with the learned potential PET-MAD and D3(BJ) (76 atoms): 211 s on 8 vCPUs (AMD EPYC).", "searches for saddles and their ends with a learned potential, and not DFT (76 atoms): 14 s on one shared H100.", "single points on a second search's paths with the learned potential PET-MAD and D3(BJ) (76 atoms): 35 s on 4 vCPUs (AMD EPYC).", "r²SCAN+rVV10 search for saddles and their ends in the DFT code, with the learned potential PET-MAD choosing the steps (76 atoms): 358 s on 16 vCPUs (AMD EPYC).", "first guesses at the step's saddles with the learned potential PET-MAD and D3(BJ) (76 atoms): 209 s on 16 vCPUs (Intel Xeon).", "relaxations with a learned potential, and not DFT (76 atoms): 39 s on one shared H100.", "checks of the proposed structures with the learned potential PET-MAD and D3(BJ) (76 atoms): 14 s on 8 vCPUs (Intel Xeon).", "rev-vdW-DF2 single point of a molecule in the DFT code, with a search for lower electronic states (2 atoms): 9 s on 8 vCPUs (AMD EPYC).", "RPBE single point of a molecule in the DFT code, with a search for lower electronic states (2 atoms): 6 s on 8 vCPUs (AMD EPYC).", "HSE06-D3(BJ) single point of a molecule in the DFT code, with a search for lower electronic states (2 atoms): 12 s on 8 vCPUs (AMD EPYC).", "ωB97M-V single point of a molecule in the DFT code, with a search for lower electronic states (2 atoms): 30 s on 8 vCPUs (AMD EPYC).", "rev-vdW-DF2 single point, with a search for lower electronic states (74 atoms): 35 s on 16 vCPUs (AMD EPYC).", "RPBE single point, with a search for lower electronic states (74 atoms): 24 s on 16 vCPUs (AMD EPYC).", "HSE06-D3(BJ) single point, with a search for lower electronic states (74 atoms): 16 s on one H200.", "ωB97M-V single point, with a search for lower electronic states (74 atoms): 45 s on one H200.", "rev-vdW-DF2 single points on 3 structures in the DFT code, with a search for lower electronic states (76 atoms): 298 s on 16 vCPUs (AMD EPYC).", "RPBE single points on 3 structures in the DFT code, with a search for lower electronic states (76 atoms): 75 s on 16 vCPUs (AMD EPYC).", "HSE06-D3(BJ) single points on 3 structures in the DFT code, with a search for lower electronic states (76 atoms): 62 s on one H200.", "ωB97M-V single points on 3 structures in the DFT code, with a search for lower electronic states (76 atoms): 127 s on one H200.", "r²SCAN+rVV10 force constants by finite differences in the DFT code, 4 runs (74 to 76 atoms): 345 to 833 s each on 16 vCPUs (AMD EPYC, Intel Xeon).", "r²SCAN+rVV10 force constants by finite differences in the DFT code (2 atoms): 25 s on 8 vCPUs (AMD EPYC).", "single points of a molecule or a capped cluster in HSE06-D3(BJ), ωB97M-V, r²SCAN+rVV10, in a triple-zeta basis, in the DFT code, 5 runs (2 to 27 atoms): 3 to 33 s each on 8 vCPUs (AMD EPYC).", "CCSD(T) of a molecule or a capped cluster in a triple-zeta basis, with MP2 in a quadruple-zeta one, in the DFT code, 4 runs (25 to 27 atoms): 102 to 186 s each on 32 vCPUs (AMD EPYC, Intel Xeon).", "CCSD(T) of a molecule or a capped cluster in a triple-zeta basis, with MP2 in a quadruple-zeta one, in the DFT code (2 atoms): 4 s on 8 vCPUs (AMD EPYC)."]}